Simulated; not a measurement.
{"formula": "Hg2As2O7", "space_group": "P-1", "property": "electric field gradients and quadrupole couplings", "method": {"name": "r²SCAN", "program": "dft", "known_error": "These runs use's own PAW data, which differ from the ground state's."}, "notes": ["The gradients are for atoms at rest. Vzz is the tensor's principal value of largest size. A coupling is the size of eQVzz/h, for the isotope's tabulated quadrupole moment Q (Stone, IAEA, INDC(NDS)-0833, 2021). A site's number counts its element's sites in the structure's order.", "Spin–orbit coupling is left out, which can move the gradients at and beside Hg. In our tests it moved some heavy elements' by next to nothing, and Bi's in Bi₂Se₃ by over half.", "The remaining notes are on the crystal's structure and ground state.", "The gap in r²SCAN is typically 20 to 30% too narrow, by our tests."], "caution": "Some of these results are doubtful; see the notes after them.", "values": {"sites": {"Hg1": {"Vzz_1e21_V_per_m2": 20.7, "asymmetry": 0.37, "Vzz_axis": "at 84° to its shortest bond (to O)", "isotope": "201Hg", "quadrupole_coupling_size_MHz": 193, "highest_NQR_line_MHz": 98.9}, "Hg2": {"Vzz_1e21_V_per_m2": -35.7, "asymmetry": 0.26, "Vzz_axis": "towards a neighbouring O", "isotope": "201Hg", "quadrupole_coupling_size_MHz": 334, "highest_NQR_line_MHz": 169}, "As1": {"Vzz_1e21_V_per_m2": 9.93, "asymmetry": 0.18, "isotope": "75As", "quadrupole_coupling_size_MHz": 74.7, "highest_NQR_line_MHz": 37.5}, "As2": {"Vzz_1e21_V_per_m2": 14.9, "asymmetry": 0.75, "isotope": "75As", "quadrupole_coupling_size_MHz": 112, "highest_NQR_line_MHz": 61.1}, "O1": {"Vzz_1e21_V_per_m2": 12.3, "asymmetry": 0.55, "isotope": "17O", "quadrupole_coupling_size_MHz": 7.61, "highest_NQR_line_MHz": 2.17}, "O2": {"Vzz_1e21_V_per_m2": 12.6, "asymmetry": 0.45, "isotope": "17O", "quadrupole_coupling_size_MHz": 7.8, "highest_NQR_line_MHz": 2.26}, "O3": {"Vzz_1e21_V_per_m2": 14.2, "asymmetry": 0.32, "isotope": "17O", "quadrupole_coupling_size_MHz": 8.8, "highest_NQR_line_MHz": 2.59}, "O4": {"Vzz_1e21_V_per_m2": -13.3, "asymmetry": 0.81, "isotope": "17O", "quadrupole_coupling_size_MHz": 8.25, "highest_NQR_line_MHz": 2.25}, "O5": {"Vzz_1e21_V_per_m2": 12.8, "asymmetry": 0.86, "isotope": "17O", "quadrupole_coupling_size_MHz": 7.92, "highest_NQR_line_MHz": 2.14}, "O6": {"Vzz_1e21_V_per_m2": 13.8, "asymmetry": 0.68, "isotope": "17O", "quadrupole_coupling_size_MHz": 8.55, "highest_NQR_line_MHz": 2.38}, "O7": {"Vzz_1e21_V_per_m2": 13.0, "asymmetry": 0.45, "isotope": "17O", "quadrupole_coupling_size_MHz": 8.05, "highest_NQR_line_MHz": 2.33}}}, "structure": {"cell": {"a": 7.06, "b": 6.897, "c": 7.18, "alpha": 80.51, "beta": 66.24, "gamma": 80.71}, "sites": [["Hg", "2i", 0.1154, 0.162, 0.2515], ["Hg", "2i", 0.2862, 0.3452, 0.6486], ["As", "2i", 0.2251, 0.6529, 0.2522], ["As", "2i", 0.3626, 0.8774, 0.8042], ["O", "2i", 0.0562, 0.8403, 0.3636], ["O", "2i", 0.0856, 0.4975, 0.2174], ["O", "2i", 0.2158, 0.7474, 0.753], ["O", "2i", 0.2419, 0.1029, 0.8847], ["O", "2i", 0.3849, 0.5435, 0.3696], ["O", "2i", 0.4084, 0.7505, 0.0219], ["O", "2i", 0.3927, 0.1057, 0.3641]], "relaxed_in": "r²SCAN", "starting_structure": "a guess, made by putting other elements into another crystal's structure, and relaxing or resizing it with learned potentials"}, "ground_state": {"method": "r²SCAN", "program": "dft", "energy_above_hull_meV_per_atom": 27, "magnetic_order": "none"}, "notes_on_the_results": {"notes": ["We haven't compared a gradient at Hg1 and Hg2 with measurement, so the known error doesn't cover it.", "Where the asymmetry is near 1, Vzz's sign and axis say little."]}, "run_times": {"this_property": ["r²SCAN single point with electric field gradients (22 atoms, 140 k-points): 72 s on 4 vCPUs (Intel Xeon)."]}}